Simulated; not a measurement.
{"formula": "Sr3Sc2Bi4", "space_group": "C2/m", "property": "Bader charges", "method": {"name": "r²SCAN+rVV10, with Bader's analysis of the density", "program": "our DFT code", "known_error": "In our tests on over 100 crystals, our DFT code's and VASP's mean charges of an element differed by 0.01 e in the median, and by about 0.3 e at most, in perchlorates, where our DFT code's match a calculation with all the electrons."}, "notes": ["Sites are numbered by element in the order of the structure's list, and are given only where an element's atoms differ by 0.05 e or more.", "A Bader charge is not an oxidation state: in a salt it's usually smaller, and in an alloy it also counts how the atoms share the space.", "Our own script averages the atoms' charges, and gives any maximum of the density on a bond between two like atoms of a non-metal or metalloid to those atoms.", "The values leave out spin–orbit coupling.", "The remaining notes are on the crystal's structure and ground state.", "The ground state's two gaps alone don't show whether spin–orbit coupling has inverted the bands.", "Without spin–orbit coupling, the gap in r²SCAN+rVV10 of a compound of Pb, Bi or Po can be far wider than the real one, as it is in PbTe and Bi₂Te₃.", "With spin–orbit coupling a gap in r²SCAN+rVV10 is usually too narrow, unless the bands are inverted, so it needn't be nearer the real one than the gap without."], "structure": {"cell": {"a": 15.142, "b": 4.785, "c": 10.553, "beta": 124.25}, "sites": [["Sr", "2a", 0, 0, 0], ["Sr", "4i", 0.3657, 0, 0.2636], ["Sc", "4i", 0.3212, 0, 0.6505], ["Bi", "4i", 0.0877, 0, 0.4037], ["Bi", "4i", 0.3224, 0, 0.916]], "relaxed_in": "r²SCAN+rVV10", "starting_structure": "a calculated one from the Alexandria database"}, "values": {"mean_charges_e": {"Sr": 1.41, "Sc": 1.48, "Bi": -1.8}, "charges_of_unlike_sites_e": {"Bi1": -1.84, "Bi2": -1.76}, "mean_basin_volumes_Å3": {"Sr": 22.3, "Sc": 14.7, "Bi": 55.0}}, "ground_state": {"method": "r²SCAN+rVV10", "program": "our DFT code", "energy_above_hull_meV_per_atom": 75, "magnetic_order": "none"}, "run_times": {"this_property": ["Our DFT code, r²SCAN+rVV10 single point with Bader charges (9 atoms, 135 k-points): 11 s on 16 vCPUs (AMD EPYC)."]}}